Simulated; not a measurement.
{"material": "amorphous Be₀.₉Si₀.₁O₁.₁ on monolayer WS₂", "family": "amorphous insulators on monolayer channels", "design": {"channel": "WS2", "host": "Be", "guest": "Si", "share": 0.1, "nitrogen": 0}, "what": "one periodic stack of amorphous Be₀.₉Si₀.₁O₁.₁ and monolayer WS₂, with two interfaces", "formula": "Be68W12H8O88S24Si8", "method": "A stack is periodic, with one perfect trigonal prismatic sheet of 12 formula units between the two faces of a film of the insulator. The film was melted and quenched alone by the learned potential PET-MAD, with every mass set to 25 u, and four hydrogens on each face, which extra anions balance (two H₂O in an oxide). Restraints kept it within 21 Å, the anions apart, and each hydrogen on an anion near its face. That potential, with D3's dispersion, laid the sheet on the film and set the stack's height. Then r²SCAN+rVV10 relaxed its atoms for up to about eight steps at Γ, and r²SCAN at one other k-point lined up the sheet and the film's middle by the potentials at their atoms. The insulator's edges are medians over 6 cells of the glass alone, which PET-MAD quenched and r²SCAN relaxed. They are from PBE0 with 1/ε∞ of exact exchange, in one snapshot of PET-MAD's zero-point and 300 K vibrations. The sheet is cut from the 2H crystal, as r²SCAN+rVV10 relaxes that. Its edges are the free sheet's in HSE06, each moved as spin–orbit coupling moves r²SCAN's. The code is our DFT code, but for the crystal, the spin–orbit shifts and the glass's ε∞, which are VASP's.", "check_against_measurements": {"summary": "This method failed its check, against 20 barriers for holes by photoemission on MoS₂ and WS₂ of one or more layers. A change of insulator was 1.31 eV off (root mean square), where 0.5 was allowed and predicting no change gives 1.28. The values were 1.0 eV off, and the worst, one each of TiO₂ and ZnO, 2.5 eV. Three changes of channel on silica were 0.95 eV off, against 0.57. Six conduction edges by internal photoemission were from 0.4 eV too low to 1.4 eV too high. These figures are from before hydrogen was tethered to the anions in the melt. The channel's gap, which the barrier for electrons subtracts, is unchecked, as are the density, the permittivity and the bonds.", "properties": {}}, "caveats": ["The barriers rest on the dipoles of the film's faces, which the potential and the assumed amount of hydrogen set, and the standard errors leave that out. The potential feels no long-range field, and nothing keeps a film unpolarised. So a stack's barriers are for the film's middle, between faces whose own can differ by 2 eV. An insulator that is grown on a sheet may meet it quite differently, and its screening of the sheet's gap isn't included.", "A stack has a gap if r²SCAN gives it over 0.3 eV at its one k-point. The others are averaged in, and the mean is unsound if they are the majority.", "By our own rule, a cell is partly crystallised if its cations' strongest Bragg peak is over half a perfect crystal's. Glassy ones have 0.15 to 0.4 of it, and some lie between.", "The hybrid's gaps of these glasses can miss those of real films by about 2 eV either way. Silica's is 9.9 eV against a measured 8.9 (Afanas'ev and Stesmans, 2000).", "The quick quench leaves defects in some films, such as molecules of water, or silicon with under four anions."], "this_stack": {"electron_barrier_ev": 3.861, "hole_barrier_ev": 2.532, "r2scan_gap_at_one_k_point_ev": 2.201}, "mean_of_all_stacks": {"electron_barrier_ev": 3.267, "hole_barrier_ev": 3.126, "percent_with_a_gap": 100.0}, "partly_crystallised": false, "strongest_bragg_peak_of_the_cations": 0.131, "closest_pair_across_without_hydrogen": {"atoms": "S–Be", "angstrom": 2.86}, "hydrogens_on_no_anion": 0, "oxygens_with_two_or_more_hydrogens": 1, "silicons_with_under_four_anions": 0, "quench_ps": 15.0, "structure_from_learned_potential": {"lattice_angstrom": [[10.97, 0.0, 0.0], [-5.485, 9.5, 0.0], [0.0, 0.0, 23.003]], "sites_fractional": [["W", 0.1919, 0.6556, 0.0618], ["S", 0.8593, 0.3227, 0.9933], ["S", 0.8581, 0.3221, 0.1293], ["W", 0.3598, 0.9893, 0.0603], ["S", 0.0249, 0.6553, 0.9938], ["S", 0.0256, 0.6567, 0.1295], ["W", 0.1933, 0.156, 0.0607], ["S", 0.8552, 0.82, 0.995], ["S", 0.8604, 0.8234, 0.13], ["W", 0.3588, 0.4888, 0.0625], ["S", 0.0252, 0.1557, 0.9934], ["S", 0.027, 0.155, 0.1283], ["W", 0.5251, 0.8219, 0.0619], ["S", 0.1922, 0.4882, 0.9946], ["S", 0.1906, 0.4887, 0.13], ["W", 0.5254, 0.3225, 0.0615], ["S", 0.1912, 0.9885, 0.9927], ["S", 0.194, 0.9891, 0.1277], ["W", 0.6908, 0.6549, 0.0629], ["S", 0.3593, 0.3238, 0.9933], ["S", 0.3582, 0.3209, 0.1296], ["W", 0.8588, 0.9884, 0.0614], ["S", 0.525, 0.6551, 0.9945], ["S", 0.5246, 0.6564, 0.1306], ["W", 0.6926, 0.1561, 0.0612], ["S", 0.3585, 0.821, 0.9931], ["S", 0.3584, 0.824, 0.1293], ["W", 0.8586, 0.489, 0.0617], ["S", 0.5266, 0.1567, 0.9929], ["S", 0.5254, 0.1551, 0.1288], ["W", 0.025, 0.822, 0.0614], ["S", 0.6922, 0.49, 0.9941], ["S", 0.6919, 0.4881, 0.1302], ["W", 0.025, 0.3222, 0.0615], ["S", 0.6921, 0.9885, 0.9936], ["S", 0.6939, 0.9898, 0.1288], ["Be", 0.9512, 0.1697, 0.4947], ["O", 0.8657, 0.3394, 0.701], ["Be", 0.7354, 0.523, 0.7488], ["O", 0.906, 0.7824, 0.3118], ["O", 0.1113, 0.9106, 0.6146], ["O", 0.8284, 0.1735, 0.3435], ["O", 0.1346, 0.2835, 0.8131], ["Be", 0.7265, 0.3397, 0.7164], ["O", 0.4753, 0.9187, 0.5042], ["Be", 0.3042, 0.1158, 0.4067], ["Si", 0.1671, 0.6746, 0.6527], ["Be", 0.1759, 0.1292, 0.5024], ["O", 0.3505, 0.4345, 0.4831], ["Be", 0.5609, 0.3682, 0.6623], ["O", 0.3644, 0.7923, 0.7964], ["O", 0.4317, 0.8334, 0.3917], ["O", 0.909, 0.0807, 0.8647], ["O", 0.676, 0.9892, 0.4211], ["O", 0.1511, 0.0665, 0.4368], ["O", 0.1014, 0.5053, 0.6514], ["O", 0.2228, 0.0856, 0.8292], ["O", 0.2511, 0.3291, 0.3787], ["O", 0.8603, 0.2473, 0.514], ["Be", 0.5793, 0.8892, 0.6709], ["Be", 0.9657, 0.771, 0.7165], ["Be", 0.1547, 0.9197, 0.4488], ["O", 0.3442, 0.3618, 0.2808], ["O", 0.3956, 0.3429, 0.8], ["Si", 0.13, 0.017, 0.6686], ["Be", 0.4689, 0.1715, 0.3128], ["O", 0.2986, 0.7403, 0.697], ["Be", 0.5152, 0.7152, 0.5832], ["Be", 0.9695, 0.758, 0.6268], ["Be", 0.9724, 0.9573, 0.2832], ["O", 0.5632, 0.3358, 0.3136], ["Be", 0.7343, 0.9006, 0.3938], ["Be", 0.5147, 0.999, 0.2764], ["O", 0.8306, 0.3751, 0.2874], ["O", 0.574, 0.2213, 0.5222], ["Be", 0.9811, 0.6742, 0.8144], ["Be", 0.7362, 0.7629, 0.2981], ["O", 0.0325, 0.0839, 0.6535], ["O", 0.3756, 0.6105, 0.5523], ["O", 0.9209, 0.5318, 0.4861], ["O", 0.7827, 0.8575, 0.7991], ["O", 0.0491, 0.1357, 0.5321], ["O", 0.9381, 0.5399, 0.8455], ["Si", 0.4549, 0.4713, 0.7552], ["O", 0.3971, 0.0473, 0.2591], ["O", 0.9213, 0.3186, 0.8281], ["Be", 0.5787, 0.3881, 0.3897], ["Be", 0.3515, 0.3136, 0.6371], ["O", 0.1193, 0.4643, 0.5268], ["Be", 0.7913, 0.2177, 0.2784], ["O", 0.7215, 0.3887, 0.7794], ["Be", 0.7841, 0.9466, 0.746], ["Be", 0.6828, 0.0883, 0.3737], ["O", 0.8748, 0.6786, 0.7706], ["O", 0.6594, 0.7194, 0.5912], ["O", 0.3231, 0.1665, 0.5227], ["O", 0.8112, 0.9122, 0.263], ["Si", 0.0169, 0.7496, 0.3453], ["O", 0.8619, 0.6401, 0.5814], ["O", 0.9162, 0.1855, 0.2455], ["O", 0.3435, 0.0049, 0.7515], ["O", 0.1136, 0.3319, 0.7096], ["Be", 0.2225, 0.441, 0.3525], ["Be", 0.1981, 0.955, 0.7812], ["O", 0.1307, 0.8087, 0.8223], ["O", 0.0846, 0.9312, 0.7309], ["O", 0.452, 0.4178, 0.6894], ["O", 0.0499, 0.113, 0.3269], ["Be", 0.9781, 0.4562, 0.318], ["Be", 0.7139, 0.2449, 0.5532], ["O", 0.0219, 0.7954, 0.4135], ["Be", 0.8904, 0.3292, 0.6346], ["Be", 0.5085, 0.4542, 0.3082], ["O", 0.6956, 0.8649, 0.6922], ["O", 0.5617, 0.2244, 0.6921], ["O", 0.3542, 0.541, 0.7591], ["O", 0.1747, 0.8425, 0.3166], ["Be", 0.5389, 0.8668, 0.45], ["Be", 0.2189, 0.8901, 0.5736], ["Be", 0.7608, 0.6971, 0.5535], ["O", 0.034, 0.6922, 0.6746], ["Be", 0.7532, 0.7145, 0.7815], ["O", 0.6668, 0.0753, 0.2521], ["Be", 0.9876, 0.1814, 0.6902], ["Be", 0.2407, 0.7558, 0.8349], ["O", 0.1249, 0.5228, 0.7702], ["Be", 0.4013, 0.1314, 0.7116], ["O", 0.977, 0.8829, 0.8786], ["Be", 0.5581, 0.6497, 0.3965], ["Be", 0.4315, 0.592, 0.4918], ["Be", 0.1327, 0.3792, 0.6427], ["Be", 0.8918, 0.4962, 0.4136], ["Be", 0.4605, 0.2253, 0.4861], ["Be", 0.2328, 0.6338, 0.5331], ["Be", 0.192, 0.4156, 0.7657], ["Be", 0.8014, 0.4991, 0.6199], ["O", 0.4804, 0.3184, 0.6046], ["O", 0.4426, 0.2678, 0.424], ["O", 0.3173, 0.9766, 0.4231], ["Be", 0.299, 0.6567, 0.7559], ["Be", 0.9861, 0.209, 0.3093], ["Be", 0.2667, 0.4319, 0.5423], ["O", 0.176, 0.8705, 0.5088], ["Be", 0.3025, 0.8603, 0.4795], ["O", 0.8754, 0.9191, 0.4089], ["Si", 0.5052, 0.972, 0.5716], ["Be", 0.2284, 0.2294, 0.327], ["O", 0.5407, 0.0831, 0.347], ["Be", 0.7245, 0.3925, 0.3252], ["O", 0.7242, 0.4781, 0.6793], ["Be", 0.3738, 0.3809, 0.4223], ["O", 0.4528, 0.8299, 0.2806], ["Be", 0.7417, 0.786, 0.6509], ["O", 0.8231, 0.7186, 0.4918], ["Be", 0.8946, 0.8094, 0.4389], ["Be", 0.8817, 0.9387, 0.8482], ["O", 0.8955, 0.1096, 0.7508], ["O", 0.9867, 0.1827, 0.4307], ["O", 0.969, 0.2464, 0.6247], ["O", 0.5438, 0.9831, 0.7051], ["Si", 0.9684, 0.4106, 0.4946], ["O", 0.3828, 0.0068, 0.5914], ["O", 0.5228, 0.4992, 0.3807], ["O", 0.2078, 0.7274, 0.5855], ["O", 0.6273, 0.5994, 0.2743], ["O", 0.2882, 0.1507, 0.6752], ["Be", 0.0571, 0.5018, 0.8338], ["Be", 0.9023, 0.643, 0.5156], ["Si", 0.9592, 0.1959, 0.8145], ["O", 0.1135, 0.9933, 0.2472], ["O", 0.1878, 0.6169, 0.8742], ["O", 0.299, 0.1227, 0.3346], ["O", 0.9601, 0.398, 0.4225], ["O", 0.9921, 0.5903, 0.351], ["Be", 0.4592, 0.753, 0.3382], ["Be", 0.8323, 0.397, 0.8195], ["Be", 0.0296, 0.4296, 0.7148], ["O", 0.3271, 0.5999, 0.3604], ["O", 0.2534, 0.6969, 0.469], ["O", 0.8709, 0.7827, 0.6683], ["O", 0.7388, 0.4348, 0.3902], ["Be", 0.5903, 0.1108, 0.6662], ["O", 0.067, 0.3771, 0.3267], ["O", 0.6463, 0.108, 0.6006], ["O", 0.8148, 0.38, 0.5926], ["Be", 0.018, 0.0722, 0.4018], ["Si", 0.2364, 0.9931, 0.283], ["Be", 0.3088, 0.6851, 0.4106], ["Be", 0.0583, 0.1829, 0.596], ["O", 0.538, 0.7131, 0.4547], ["O", 0.6311, 0.7721, 0.3506], ["Be", 0.4378, 0.1824, 0.5696], ["Be", 0.4224, 0.9654, 0.3851], ["Be", 0.2479, 0.2365, 0.8154], ["O", 0.2311, 0.3421, 0.6032], ["Be", 0.3994, 0.8997, 0.7424], ["Be", 0.9487, 0.2695, 0.3922], ["O", 0.6227, 0.5773, 0.7673], ["O", 0.5162, 0.8466, 0.6078], ["Be", 0.7734, 0.0215, 0.2447], ["H", 0.3431, 0.3502, 0.2392], ["H", 0.6547, 0.5791, 0.2374], ["H", 0.9714, 0.2292, 0.2114], ["H", 0.4484, 0.7871, 0.2436], ["H", 0.1445, 0.6207, 0.9101], ["H", 0.047, 0.8622, 0.8571], ["H", 0.3154, 0.1075, 0.8421], ["H", 0.0347, 0.9491, 0.9084]]}, "structure_after_r2scan": {"lattice_angstrom": [[10.97, 0.0, 0.0], [-5.485, 9.5, 0.0], [0.0, 0.0, 23.003]], "sites_fractional": [["W", 0.1864, 0.6019, 0.0608], ["S", 0.8536, 0.2696, 0.9913], ["S", 0.8511, 0.2691, 0.1272], ["W", 0.3536, 0.9355, 0.06], ["S", 0.0196, 0.6025, 0.9929], ["S", 0.0191, 0.6018, 0.1289], ["W", 0.1867, 0.1016, 0.0607], ["S", 0.8511, 0.7665, 0.993], ["S", 0.8534, 0.769, 0.1294], ["W", 0.3526, 0.4351, 0.0609], ["S", 0.0208, 0.1027, 0.9927], ["S", 0.0204, 0.1018, 0.1285], ["W", 0.52, 0.7684, 0.0609], ["S", 0.1866, 0.4354, 0.9924], ["S", 0.1855, 0.4348, 0.1292], ["W", 0.5198, 0.2685, 0.0603], ["S", 0.1864, 0.9353, 0.992], ["S", 0.1878, 0.9349, 0.1283], ["W", 0.6855, 0.6014, 0.0612], ["S", 0.3527, 0.2688, 0.9924], ["S", 0.3533, 0.268, 0.129], ["W", 0.8535, 0.9352, 0.0604], ["S", 0.5194, 0.6016, 0.9927], ["S", 0.5188, 0.6017, 0.1294], ["W", 0.6863, 0.102, 0.0593], ["S", 0.3541, 0.7685, 0.9926], ["S", 0.3531, 0.7693, 0.1289], ["W", 0.8524, 0.4357, 0.0601], ["S", 0.5195, 0.1023, 0.9913], ["S", 0.5207, 0.1018, 0.1279], ["W", 0.0197, 0.769, 0.0607], ["S", 0.6857, 0.4358, 0.9921], ["S", 0.6859, 0.4344, 0.1291], ["W", 0.0195, 0.2687, 0.0602], ["S", 0.6863, 0.9339, 0.9919], ["S", 0.6876, 0.9371, 0.1283], ["Be", 0.9525, 0.1792, 0.495], ["O", 0.8654, 0.35, 0.7008], ["Be", 0.735, 0.5355, 0.7492], ["O", 0.912, 0.7928, 0.3106], ["O", 0.1143, 0.9231, 0.6158], ["O", 0.8311, 0.1843, 0.3439], ["O", 0.1308, 0.2949, 0.8143], ["Be", 0.7278, 0.3523, 0.717], ["O", 0.477, 0.9291, 0.5051], ["Be", 0.3066, 0.1267, 0.4067], ["Si", 0.1682, 0.6853, 0.6527], ["Be", 0.1758, 0.1373, 0.5026], ["O", 0.3534, 0.4464, 0.483], ["Be", 0.5623, 0.3803, 0.6625], ["O", 0.3678, 0.8025, 0.7966], ["O", 0.4352, 0.8459, 0.3925], ["O", 0.8986, 0.0956, 0.8662], ["O", 0.6797, 0.001, 0.4218], ["O", 0.1525, 0.0762, 0.4366], ["O", 0.1039, 0.5163, 0.6513], ["O", 0.2114, 0.0951, 0.8346], ["O", 0.255, 0.3423, 0.3779], ["O", 0.8641, 0.2593, 0.5136], ["Be", 0.5791, 0.8999, 0.6726], ["Be", 0.9649, 0.7827, 0.7172], ["Be", 0.1564, 0.9297, 0.4485], ["O", 0.3479, 0.3709, 0.28], ["O", 0.3905, 0.3471, 0.7974], ["Si", 0.1323, 0.029, 0.6701], ["Be", 0.475, 0.1824, 0.3141], ["O", 0.3, 0.7521, 0.6967], ["Be", 0.5188, 0.7286, 0.5834], ["Be", 0.9717, 0.7705, 0.6274], ["Be", 0.9776, 0.9675, 0.2824], ["O", 0.5671, 0.347, 0.3133], ["Be", 0.7371, 0.9131, 0.3935], ["Be", 0.5154, 0.0042, 0.2721], ["O", 0.8326, 0.3833, 0.2863], ["O", 0.5757, 0.2351, 0.5217], ["Be", 0.9846, 0.6865, 0.8132], ["Be", 0.7389, 0.7733, 0.2974], ["O", 0.0332, 0.094, 0.6548], ["O", 0.3795, 0.6239, 0.5523], ["O", 0.9257, 0.5436, 0.4858], ["O", 0.778, 0.8676, 0.802], ["O", 0.048, 0.1422, 0.5327], ["O", 0.9382, 0.5536, 0.8466], ["Si", 0.4537, 0.4813, 0.755], ["O", 0.4024, 0.0577, 0.2587], ["O", 0.9196, 0.3328, 0.8275], ["Be", 0.5826, 0.4001, 0.3891], ["Be", 0.3537, 0.3274, 0.6369], ["O", 0.1234, 0.4755, 0.5267], ["Be", 0.7939, 0.2256, 0.2791], ["O", 0.7219, 0.4021, 0.7797], ["Be", 0.7811, 0.9565, 0.7481], ["Be", 0.6858, 0.102, 0.3752], ["O", 0.8741, 0.6913, 0.7714], ["O", 0.6637, 0.7336, 0.5909], ["O", 0.3239, 0.1778, 0.5227], ["O", 0.8162, 0.9214, 0.2624], ["Si", 0.0222, 0.7593, 0.344], ["O", 0.866, 0.6532, 0.5815], ["O", 0.9212, 0.1937, 0.2454], ["O", 0.3466, 0.0201, 0.7559], ["O", 0.1137, 0.3421, 0.7101], ["Be", 0.2251, 0.4536, 0.3519], ["Be", 0.1965, 0.9578, 0.7823], ["O", 0.1346, 0.8149, 0.8216], ["O", 0.0864, 0.9418, 0.7322], ["O", 0.4547, 0.4332, 0.6888], ["O", 0.0545, 0.1236, 0.3267], ["Be", 0.9815, 0.4656, 0.3162], ["Be", 0.713, 0.2582, 0.5535], ["O", 0.0259, 0.805, 0.4122], ["Be", 0.8878, 0.3362, 0.6342], ["Be", 0.512, 0.4655, 0.3074], ["O", 0.6949, 0.8741, 0.6938], ["O", 0.5621, 0.2368, 0.6936], ["O", 0.3533, 0.5511, 0.7599], ["O", 0.1799, 0.8529, 0.3146], ["Be", 0.542, 0.8785, 0.4507], ["Be", 0.22, 0.9019, 0.5737], ["Be", 0.7648, 0.7104, 0.553], ["O", 0.0346, 0.7023, 0.675], ["Be", 0.7513, 0.7257, 0.7834], ["O", 0.6703, 0.0816, 0.252], ["Be", 0.9877, 0.1913, 0.6911], ["Be", 0.2424, 0.7617, 0.8348], ["O", 0.1239, 0.5348, 0.7696], ["Be", 0.4028, 0.1465, 0.7153], ["O", 0.9873, 0.9236, 0.8818], ["Be", 0.5627, 0.6621, 0.3963], ["Be", 0.4356, 0.6038, 0.4921], ["Be", 0.1333, 0.3892, 0.6428], ["Be", 0.8963, 0.5073, 0.413], ["Be", 0.4618, 0.2393, 0.4863], ["Be", 0.2352, 0.6457, 0.5331], ["Be", 0.1905, 0.427, 0.7661], ["Be", 0.8052, 0.5127, 0.6206], ["O", 0.4817, 0.3289, 0.605], ["O", 0.4451, 0.2797, 0.4237], ["O", 0.3199, 0.9876, 0.4234], ["Be", 0.3011, 0.669, 0.7551], ["Be", 0.9933, 0.2212, 0.3086], ["Be", 0.2685, 0.4435, 0.5424], ["O", 0.1755, 0.8809, 0.5089], ["Be", 0.3031, 0.8706, 0.4798], ["O", 0.8775, 0.9282, 0.4073], ["Si", 0.5062, 0.983, 0.5725], ["Be", 0.233, 0.2414, 0.3269], ["O", 0.546, 0.0985, 0.3492], ["Be", 0.7284, 0.4037, 0.3242], ["O", 0.7254, 0.4907, 0.6796], ["Be", 0.3763, 0.3931, 0.4221], ["O", 0.4514, 0.8369, 0.2787], ["Be", 0.7435, 0.7989, 0.6512], ["O", 0.8276, 0.7302, 0.4911], ["Be", 0.8977, 0.8189, 0.4373], ["Be", 0.8707, 0.9517, 0.8524], ["O", 0.8941, 0.1198, 0.7518], ["O", 0.9889, 0.1917, 0.431], ["O", 0.969, 0.2559, 0.6251], ["O", 0.5452, 0.9957, 0.7066], ["Si", 0.973, 0.4223, 0.4942], ["O", 0.3839, 0.0185, 0.5914], ["O", 0.5274, 0.5118, 0.3802], ["O", 0.2088, 0.7385, 0.5855], ["O", 0.6322, 0.6101, 0.2742], ["O", 0.2898, 0.1629, 0.6775], ["Be", 0.0551, 0.5118, 0.8334], ["Be", 0.9071, 0.6552, 0.5156], ["Si", 0.9549, 0.2081, 0.8151], ["O", 0.1204, 0.0072, 0.2457], ["O", 0.1888, 0.621, 0.8734], ["O", 0.3031, 0.1331, 0.3344], ["O", 0.9656, 0.4094, 0.4219], ["O", 0.9971, 0.6001, 0.3493], ["Be", 0.4632, 0.7659, 0.3382], ["Be", 0.831, 0.4113, 0.8207], ["Be", 0.0292, 0.4409, 0.7145], ["O", 0.3275, 0.6131, 0.3594], ["O", 0.2544, 0.7081, 0.4688], ["O", 0.8725, 0.7951, 0.6685], ["O", 0.7435, 0.4467, 0.3895], ["Be", 0.5901, 0.123, 0.6674], ["O", 0.0722, 0.3892, 0.3238], ["O", 0.6463, 0.1208, 0.6015], ["O", 0.8155, 0.3919, 0.5928], ["Be", 0.0204, 0.0819, 0.4012], ["Si", 0.2417, 0.0055, 0.2823], ["Be", 0.3099, 0.6977, 0.4101], ["Be", 0.0564, 0.1901, 0.5965], ["O", 0.5417, 0.7245, 0.4546], ["O", 0.6321, 0.7847, 0.3497], ["Be", 0.4383, 0.1935, 0.5696], ["Be", 0.4281, 0.9791, 0.3862], ["Be", 0.2436, 0.2482, 0.8161], ["O", 0.2327, 0.3534, 0.6034], ["Be", 0.4031, 0.9149, 0.7452], ["Be", 0.9477, 0.2764, 0.3933], ["O", 0.6209, 0.587, 0.7693], ["O", 0.5183, 0.8587, 0.609], ["Be", 0.7781, 0.0301, 0.2446], ["H", 0.3477, 0.3512, 0.2391], ["H", 0.6622, 0.5906, 0.2378], ["H", 0.976, 0.2466, 0.2125], ["H", 0.3575, 0.7817, 0.2633], ["H", 0.1475, 0.6254, 0.9098], ["H", 0.007, 0.8479, 0.8739], ["H", 0.2983, 0.1107, 0.8521], ["H", 0.0839, 0.0077, 0.8693]]}, "definitions": "The barrier for holes is the channel's valence edge less the insulator's, and that for electrons is the insulator's conduction edge less the channel's. By our own rule, the glass's valence edge passes over one filled level for every 20 anions, which in oxides usually puts it 0.2 to 0.7 eV under the highest, and with nitrogen can put it further. Its conduction edge passes over up to as many empty levels that are spread over fewer than ten atoms.", "run_times": ["r²SCAN and HSE06 on the channel in our DFT code, 2 runs (3 to 12 atoms): 22 to 28 s each on 16 vCPUs (AMD EPYC, Intel Xeon).", "melt, quench and vibrations of the glass with PET-MAD, 6 runs (145 atoms): 2,583 to 5,007 s each on 4 vCPUs (AMD EPYC).", "r²SCAN relaxation of the glass in our DFT code, 6 runs (145 atoms): 66 to 202 s each on 16 vCPUs (AMD EPYC).", "levels of the glass in our DFT code, once with HSE06 and twice with dielectric-dependent PBE0, 6 runs (145 atoms): 202 to 421 s each on 16 vCPUs (AMD EPYC, Intel Xeon).", "melt and quench of the film with PET-MAD, 16 runs (172 atoms): 2,074 to 4,682 s each on 4 vCPUs (AMD EPYC).", "relaxation of the sheet on the film with PET-MAD and D3, 16 runs (208 atoms): 339 to 946 s each on 4 vCPUs (AMD EPYC).", "r²SCAN+rVV10 relaxation of the stack in our DFT code, 16 runs (208 atoms): 47 to 109 s each on 16 vCPUs (AMD EPYC, Intel Xeon)."]}